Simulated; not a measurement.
{"material": "amorphous Si₂₃Ge₁₃Te₃₅Se₂₉", "family": "infrared chalcogenide glasses", "design": {"base": "Te", "second": "Se", "second_percent": 29, "third": "Si", "third_percent": 23, "fourth": "Ge", "fourth_percent": 13}, "nominal_atomic_percent": {"Ge": 13.0, "Se": 29.0, "Si": 23.0, "Te": 35.0}, "method": "A learned potential (a NEP) cooled 6 melts of about 100 atoms (starting temperature 1200 K) at 0.7 K/ps, under 0.3 GPa, and another, PET-MAD, annealed them. r²SCAN+rVV10 then relaxed each glass's atoms and volume at 0 K. The melts were cooled under a load, which was chosen to bring six trial glasses near their measured densities. So fast a quench leaves more disorder than a real glass has, and the composition may really crystallise or unmix. VASP then calculated the cells in r²SCAN+rVV10 at one k-point, without spin. A cell counts as relaxed if no force is over 0.15 eV/Å. A learned potential proposes how the ions follow a strain or a field, and directions in which it slides are pinned. That can leave one cell's modulus a fifth too high. The moduli are Voigt's averages, an upper bound. Neighbours are counted within 0.4 Å of the sum of their covalent radii but not across four-membered rings, and their means are over the atoms. The mean bond length averages each kind of bond's median. The formation energy is from the elements' crystals and molecules, whose runs had their own cutoff and k-meshes, with no correction. The electrons' responses are plain r²SCAN's. The spectrum is of independent electrons on a finer mesh, with the empty bands raised by HSE06's shift. Tauc's line is fitted where α is 100,000 to 400,000 per cm. The index is at 1550 nm, from that spectrum alone. The index leaves out the defects' absorption, below the Tauc gap or under 0.25 eV in r²SCAN. A nearly gapless cell's index can be a fifth from the others'.", "check_against_measurements": {"summary": "Against measurements on chalcogenide films and glasses, this method's mean error, and its root-mean-square error in a change, were: density 3% low and 4% (32 cases, and 1 with no value); Young's modulus 14% low and 20% (32 cases); index 7% high and 11% (18 cases); dielectric constant κ 4% high and 24% (8 cases, and 2 with no value); Tauc gap 22% low and 29% (27 cases). Over amorphous materials of all sorts, they were 1% high and 2% for 50 bond lengths, and 1% high and 13% for 53 coordination numbers. Between like materials the Tauc gap did no better than predicting no change. There were too few cases to judge dielectric constant κ. No formation energy or thermal conductivity was compared.", "properties": {"density": {"bar": "met", "least_change_taken_as_resolved": "10%"}, "Young's modulus": {"bar": "missed, with an error in a change of 20%, against a bar of 13% and 44% for predicting no change", "least_change_taken_as_resolved": "22%"}, "refractive index": {"bar": "missed, with an error in a change of 11%, against a bar of 3.5% and 22% for predicting no change", "least_change_taken_as_resolved": "13%"}, "mean bond length": {"bar": "missed, with an error in a change of 2.7% among films, against a bar of 2% and 22% for predicting no change", "least_change_taken_as_resolved": "4%"}, "mean coordination number": {"bar": "missed, with an error in a change of 13% (15% among films), against a bar of 10% and 69% for predicting no change", "least_change_taken_as_resolved": "17%"}}, "failed": {"Tauc gap, between like materials": "an error in a change of 29%, against a bar of 9% and 24% for predicting no change"}}, "remarks": ["Tauc's line is fitted to the cells' mean r²SCAN spectrum of independent electrons, raised by that much, where α is 100,000 to 400,000 cm⁻¹."], "density_g_per_cm3": {"mean": 4.16, "standard_error": 0.048, "cells": 6}, "youngs_modulus_gpa": {"mean": 16.245, "standard_error": 0.982, "cells": 6}, "refractive_index": {"mean": 2.756, "standard_error": 0.038, "cells": 4}, "static_dielectric_constant": {"mean": 10.477, "standard_error": 0.987, "cells": 4}, "tauc_gap_ev": {"mean": 1.204, "standard_error": 0.028, "cells": 4}, "mean_coordination": {"mean": 2.703, "standard_error": 0.003, "cells": 6}, "mean_bond_length_angstrom": {"mean": 2.469, "standard_error": 0.005, "cells": 6}, "formation_energy_ev_per_atom": {"mean": -0.138, "standard_error": 0.004, "cells": 6}, "reuss_lower_bound_on_youngs_modulus_gpa": 14.019, "neighbours": {"Ge": {"Ge": {"number": 0.385, "median_distance_angstrom": 2.531}, "Se": {"number": 0.756, "median_distance_angstrom": 2.455}, "Si": {"number": 0.128, "median_distance_angstrom": 2.43}, "Te": {"number": 2.231, "median_distance_angstrom": 2.661}}, "Se": {"Ge": {"number": 0.339, "median_distance_angstrom": 2.455}, "Si": {"number": 1.672, "median_distance_angstrom": 2.292}}, "Si": {"Ge": {"number": 0.072, "median_distance_angstrom": 2.43}, "Se": {"number": 2.109, "median_distance_angstrom": 2.292}, "Si": {"number": 0.159, "median_distance_angstrom": 2.353}, "Te": {"number": 1.659, "median_distance_angstrom": 2.526}}, "Te": {"Ge": {"number": 0.829, "median_distance_angstrom": 2.661}, "Si": {"number": 1.09, "median_distance_angstrom": 2.526}, "Te": {"number": 0.19, "median_distance_angstrom": 2.778}}}, "spectrum": {"note": "Near and below the gap it includes the defect states that so fast a quench leaves.", "photon_energy_ev": [0.2, 0.7, 1.2, 1.7, 2.2, 2.7, 3.2, 3.7, 4.2], "epsilon_2": [0.0, 0.074, 1.327, 1.936, 3.084, 4.467, 5.657, 6.696, 7.634]}, "notes_on_the_results": {"remarks": ["HSE06's highest filled and lowest empty levels at Γ, which may be a defect's, lie 1.36, 1.00, 0.81, 0.95 eV apart in the cells. It puts the six levels on each side of the gap 0.44 eV further apart, on average, than r²SCAN does.", "The cells' own indices are 2.758, 2.746, 2.667, 2.850, and those cells' mean density is 4.141 g/cm³."]}, "run_times": ["melt and quench on a learned NEP in LAMMPS, and an anneal on PET-MAD-S 1.6, 6 runs (100 atoms): 797 to 1,215 s each on 4 vCPUs (AMD EPYC).", "r²SCAN+rVV10 relaxation in VASP, 6 runs (100 atoms): 870 to 2,204 s each on 16 vCPUs (AMD EPYC, Intel Xeon).", "r²SCAN response to a field in VASP, 4 runs (100 atoms): 2,402 to 5,089 s each on 16 vCPUs (AMD EPYC).", "r²SCAN+rVV10 force constants in VASP, 4 runs (100 atoms): 480 to 1,154 s each on 16 vCPUs (AMD EPYC, Intel Xeon).", "r²SCAN+rVV10 elastic constants in VASP, 6 runs (100 atoms): 1,187 to 2,347 s each on 16 vCPUs (AMD EPYC, Intel Xeon).", "HSE06 levels in VASP, 4 runs (100 atoms): 155 to 208 s each on 16 vCPUs (AMD EPYC, Intel Xeon).", "r²SCAN optical spectrum in VASP, 4 runs (100 atoms): 649 to 1,005 s each on 16 vCPUs (AMD EPYC)."]}